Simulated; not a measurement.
{"formula": "Y3InS6", "space_group": "Pnnm", "property": "refractive index and optical absorption", "method": {"name": "r²SCAN by independent particles, moved to HSE06's gap, without excitons, local fields, phonons or spin–orbit coupling", "program": "dft", "known_error": "In our tests on 54 crystals with direct gaps over 1.2 eV, it missed the refractive index measured below the gap by 3% on average, while Abbe numbers were about a quarter too high, and absorption near the edge was often only half the measured."}, "notes": ["The onsets share the error of HSE06's gap. In our tests on 150 semiconductors to which it gave 1 to 4 eV, HSE06 missed the measured gap by 0.3 eV on average, and was up to about 1 eV too narrow in ionic ones.", "The remaining notes are on the crystal's structure and ground state.", "The gap in r²SCAN is typically 20 to 30% too narrow, by our tests."], "caution": "Some of these results are doubtful; see the notes after them.", "values": {"refractive_index_at_long_wavelengths": 2.65, "electronic_permittivity": 7.03, "refractive_index_at_589_nm": 2.87, "refractive_index_at_589_nm_by_polarisation": {"along a": 2.82, "along b": 2.95, "along c": 2.84}, "birefringence_at_long_wavelengths": 0.079, "birefringence_at_589_nm": 0.129, "abbe_number": null, "onset_of_direct_absorption_at_1_per_μm_eV": 2.46, "onset_above_band_gap_eV": 0.6, "onset_of_direct_absorption_at_10_per_μm_eV": 3.42, "direct_absorption_at_589_nm_per_μm": 0.17, "efficiency_of_an_ideal_solar_cell_0.5_μm_thick_by_direct_absorption_percent": 12.2}, "structure": {"cell": {"a": 13.51, "b": 16.473, "c": 3.847}, "sites": [["Y", "4g", 0.2488, 0.1073, 0], ["Y", "4g", 0.3105, 0.8543, 0], ["Y", "4g", 0.4612, 0.2757, 0], ["In", "2a", 0, 0, 0], ["In", "2c", 0, 0.5, 0], ["S", "4g", 0.1116, 0.8824, 0], ["S", "4g", 0.1126, 0.2539, 0], ["S", "4g", 0.1821, 0.713, 0], ["S", "4g", 0.1919, 0.4796, 0], ["S", "4g", 0.404, 0.5861, 0], ["S", "4g", 0.4805, 0.1047, 0]], "relaxed_in": "r²SCAN", "starting_structure": "a calculated one from the Materials Cloud three-dimensional crystals database, as copied in the data set Massive Atomic Diversity"}, "ground_state": {"method": "r²SCAN", "program": "dft", "energy_above_hull_meV_per_atom": 12, "magnetic_order": "none"}, "notes_on_the_results": {"notes": ["Every transition is moved up by 0.48 eV, which makes the least direct gap 1.86 eV, as in HSE06. That is also its band gap.", "The transition across r²SCAN's least direct gap, at Γ, is forbidden or nearly so: its Kane energy 2|p|²/m is under 0.01 eV. The first transition at that point whose mean Kane energy is 1 eV or more lies 1.57 eV higher.", "Direct absorption that is under 1 per μm, but can still matter in a thick piece, begins at the least direct gap of 1.86 eV.", "Some polarisation reaches 1 per μm at 2.30 eV, and at 2.57 eV all of them do, a spread of 0.27 eV. By axis, it is first reached at 2.49 eV along a, 2.30 eV along b and 2.57 eV along c.", "Up to 9 eV, the mean ε₂, smoothed, has a peak of 12 at 5.5 eV.", "Light of 589 nm lies above the direct gap, so the index there is the real part of a complex one, which we haven't tested and which can change fast with the wavelength. The mean index rises by 0.2175 from 656 to 486 nm, for an Abbe number of 8.6, which doesn't count, since the crystal absorbs at or near those wavelengths.", "Sunlight (AM1.5G) offers 18.0 mA/cm² above the band gap of 1.86 eV, of which a film 500 nm thick on a mirror, with no reflection at its front, absorbs 8.6. With only the radiative loss of a perfect absorber with that gap, a film's efficiency would be 12.2%."]}, "run_times": {"this_property": ["HSE06 single point with band energies (40 atoms, 10 k-points, bands at 7 k-points): 57 s on 32 vCPUs (AMD EPYC).", "r²SCAN single point with independent-particle optics, 2 runs (40 atoms, 24 k-points): 34 s (1 k-point for the optics, 117 empty bands) and 13 min (221 empty bands) on 16 vCPUs (AMD EPYC).", "Together these used 4.3 vCPU-hours."]}}